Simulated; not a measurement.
{"material": "amorphous HfAl₂O₅", "defect": "interstitial F", "method": "These results are calculated by density functional theory, in the hybrid HSE06 unless a key names another functional. The film is modelled by 6 periodic cells, with no surface, which were chosen from 8 for a low energy and a wide gap. First the learned potential PET-MAD-S 1.6 quenched them from the melt at about 70 K/ps, with springs to keep hot anions from pairing. r²SCAN then aged each by keeping whichever of over 100 local disturbances lowered it, and r²SCAN+rVV10 relaxed it to zero stress. Plain r²SCAN then relaxed its atoms once more. Each site is a random hollow of a cell. The film only relaxes about the defect, and isn't melted or annealed with it, so an impurity that was there during growth may be bonded otherwise. The search can move the defect by a bond or more, and to another place at each charge. Our plane-wave PAW DFT code relaxed each charge at fixed volume and spin, first in r²SCAN (500 eV) from distorted starts and from the neighbouring charges' structures, and then in HSE06 (450 eV) from the best of those, at the k-point (¼, ¼, ¼), with Γ too for the band edges. Spin–orbit coupling and zero-point motion are left out. Charged cells have Kumagai and Oba's correction, and vertical levels that of Gake et al., both in our own code, with the film's dielectric constants from perturbation theory in r²SCAN, at Γ in one to three of its cells.", "known_error": "In our tests, mostly on vacancies, H and main-group guests in oxides and nitrides, a site's thermodynamic level in HSE06 moved by 0.05 eV in VASP at the same structures (root mean square), by 0.2 in a cell four times as large, and by 0.2 with 60% more starts, which moved a mean of six sites by 0.1. Most hardly moved, and a few by 1 eV or more. Those starts moved HSE06's vertical levels by 0.4 eV, and formation energies in both HSE06 and r²SCAN by 0.2, apart from two sites in Si₃N₄. Where we compared them, HSE06's gaps of such cells lay from about 1.5 eV under measured ones (SiO₂ and AlN) to about 1 over (Nb₂O₅), so whether a level near an edge is in a real film's gap isn't settled.", "check_against_measurements": "In HSE06, eleven vertical levels in amorphous oxides were 0.9 eV from measured absorption, photoemission and detrapping energies (root mean square), which misses our bar of 0.6, though an absorption also has the attraction that these leave out. The error in a change was 1.2 eV, against 2.1 for predicting none. HSE06's thermodynamic levels in two silicate glasses failed against redox potentials in melts: under 80% of pairs were in order, and changes were worse than predicting none. A melt compensates each charge and these cells don't, and the errors follow the defect's charge, by about 1 eV for each unit.", "definitions": "A level is the Fermi level at which two relaxed charges are equal in energy, whatever barrier lies between them. A vertical level keeps the atoms of its first charge, and has no attraction between electron and hole. Each method's edges are its own highest filled and lowest empty levels of the same cell with nothing added. They can be tail states, and they and the film's own traps can lie on the miscoordinated atoms that a fast quench leaves. U is the level at which a charge gains an electron less that at which it loses one. It is given only at sites where every carrier is on or beside the defect, so its mean needn't be the difference of the mean levels. A carrier counts as spread if under about half of it lies in a sphere of 15 atoms' volume. So small a cell can't hold a shallow, hydrogen-like state. A state with no unpaired electron is spin-restricted. Each method has its own state of each charge, which is the lowest that it found, except that one with a spread carrier has to be 0.7 eV lower to count, and one with a carrier trapped elsewhere 0.5 eV. Charges that weren't tried can be lower, as the film itself can trap further carriers. A bond is any contact within 0.45 Å of the covalent radii's sum that no third atom bridges at over 80°. Formation energies have the Fermi level at the method's own valence edge, and exchange atoms with F₂ molecules. They leave out what the glass itself gained, where undoing the defect shows a gain. An atom's spin or share is that in its Voronoi cell.", "charges_tried": ["0", "−1"], "site": "4 of 6", "place_angstrom": [9.65, 5.22, 1.53], "the_host_cells_atoms_by_number_of_bonds_in_r2scan": {"Al": {"4": 11, "5": 14, "6": 3}, "Hf": {"5": 1, "6": 5, "7": 7, "8": 1}, "O": {"3": 56, "4": 14}}, "structure_before_relaxing_made_from_the_r2scan_host": {"lattice_angstrom": [[10.934, -0.14, -0.253], [-0.141, 10.723, 0.307], [-0.256, 0.307, 10.741]], "positions_angstrom": {"Al1": [0.9, 2.64, 5.91], "Al2": [6.84, 1.38, 4.79], "Al3": [3.0, 7.56, 7.32], "Al4": [10.13, 5.94, 3.9], "Al5": [8.46, 6.09, 8.1], "Al6": [3.9, 10.09, 0.85], "Al7": [1.89, 6.0, 2.63], "Al8": [7.35, 5.9, 5.12], "Al9": [3.39, 3.3, 1.44], "Al10": [8.33, 7.01, 1.86], "Al11": [2.04, 9.38, 3.43], "Al12": [5.08, 3.22, 9.23], "Al13": [4.95, 5.26, 10.71], "Al14": [5.94, 6.22, 2.27], "Al15": [8.97, 0.22, 1.01], "Al16": [9.82, 8.04, 5.86], "Al17": [10.55, 1.04, 7.69], "Al18": [1.89, 9.73, 9.58], "Al19": [10.2, 8.96, 8.16], "Al20": [4.28, 7.53, 0.59], "Al21": [4.8, 0.83, 2.6], "Al22": [3.01, 4.69, 5.43], "Al23": [5.06, 3.91, 3.64], "Al24": [5.84, 6.25, 7.98], "Al25": [6.7, 0.94, -0.03], "Al26": [0.56, 5.75, 6.93], "Al27": [4.24, 2.04, 6.36], "Al28": [8.37, 3.32, 3.87], "Hf29": [4.0, 7.22, 4.4], "Hf30": [5.2, 9.39, 6.72], "Hf31": [0.33, 3.38, 2.32], "Hf32": [2.12, 2.41, 9.11], "Hf33": [7.44, 0.82, 7.65], "Hf34": [1.56, 6.05, 10.22], "Hf35": [10.25, 0.5, 3.95], "Hf36": [8.27, 3.82, 0.59], "Hf37": [10.69, 8.16, 0.79], "Hf38": [6.69, 8.68, 10.14], "Hf39": [0.94, 0.61, 0.81], "Hf40": [10.09, 3.58, 8.93], "Hf41": [7.44, 9.19, 4.22], "Hf42": [1.86, 10.45, 6.56], "O43": [3.47, 10.21, 2.67], "O44": [1.66, 6.58, 8.1], "O45": [9.22, 10.41, 8.23], "O46": [0.13, 1.85, 9.86], "O47": [1.21, 11.11, 8.51], "O48": [4.93, 4.64, 1.82], "O49": [6.63, 3.05, 3.89], "O50": [6.11, 0.31, 3.58], "O51": [8.25, 7.4, 5.01], "O52": [1.39, 4.44, 6.02], "O53": [7.1, 5.65, 6.84], "O54": [1.16, 10.37, 4.58], "O55": [1.91, 2.19, 1.54], "O56": [6.97, 10.4, 6.09], "O57": [7.01, 7.81, 2.64], "O58": [2.44, 1.8, 5.98], "O59": [3.19, 5.27, 3.77], "O60": [5.22, 0.73, 0.87], "O61": [6.11, 3.84, 10.69], "O62": [9.22, 3.45, 2.39], "O63": [10.06, 10.07, 0.39], "O64": [6.19, 1.78, 9.06], "O65": [8.75, 7.68, 0.3], "O66": [9.27, 7.61, 7.56], "O67": [0.29, 8.8, 9.83], "O68": [1.02, 6.71, 1.07], "O69": [3.43, 6.35, 10.47], "O70": [-0.01, 1.0, 6.14], "O71": [8.74, 4.92, 4.53], "O72": [2.76, 9.15, 8.17], "O73": [6.19, 1.91, 6.39], "O74": [0.29, 9.06, 6.97], "O75": [4.41, 7.23, 2.35], "O76": [7.53, 10.19, 0.2], "O77": [0.53, 2.8, 7.7], "O78": [6.3, 9.81, 8.47], "O79": [2.5, 0.6, 10.35], "O80": [4.18, 0.24, 6.24], "O81": [8.42, 4.79, 9.39], "O82": [3.49, 6.19, 6.14], "O83": [5.21, 9.02, 0.2], "O84": [3.61, 3.36, 10.44], "O85": [7.11, 7.07, 8.9], "O86": [5.04, 4.98, 8.83], "O87": [10.49, 1.15, 1.88], "O88": [10.36, 3.62, 0.23], "O89": [-0.1, 6.77, 5.61], "O90": [3.15, 8.67, 5.77], "O91": [0.32, 2.59, 4.22], "O92": [8.98, 2.14, 7.96], "O93": [8.61, 1.71, 4.59], "O94": [10.08, 5.15, 7.61], "O95": [7.62, 5.42, 1.79], "O96": [0.99, 9.52, 2.05], "O97": [8.11, 1.76, 0.65], "O98": [5.64, 8.34, 5.02], "O99": [4.2, 2.47, 2.83], "O100": [4.32, 3.54, 5.32], "O101": [2.15, 4.62, 1.44], "O102": [9.31, 9.54, 5.07], "O103": [4.77, 7.62, 7.74], "O104": [9.88, 7.18, 2.62], "O105": [5.92, 6.62, 0.36], "O106": [5.86, 5.68, 4.08], "O107": [2.15, 7.62, 3.52], "O108": [1.23, 4.25, 9.55], "O109": [3.85, 2.57, 8.04], "O110": [8.52, 10.3, 2.91], "O111": [0.46, 5.19, 3.32], "O112": [2.63, 8.92, 11.02], "F113": [9.65, 5.22, 1.53]}}, "gap_in_hse06_ev": 5.54, "gap_in_r2scan_ev": 4.41, "levels": [{"charges": "0/−1", "above_valence_edge_in_hse06_ev": 0.91, "below_conduction_edge_in_hse06_ev": 4.63, "above_valence_edge_in_r2scan_ev": 0.24, "notes_on_hse06": ["Here a carrier lies mainly on the film's atoms beyond the defect's first neighbours at charge 0, in a trap that the film has anyway or that the defect made."]}], "states_in_hse06": [{"charge": "0", "unpaired_electrons": 1, "carriers": "some trapped elsewhere in the film", "lowest_of_the_charges_tried_at_fermi_levels": "below 0.91 eV", "formation_energy_in_hse06_ev": -2.08, "formation_energy_in_r2scan_ev": -2.5, "bonds_of_the_added_F": "Hf at 2.12, Hf at 2.29 Å", "atoms_with_most_spin": [{"atom": "O112", "spin": 0.56, "from_the_added_atom_angstrom": 4.0, "bonds": "Al at 1.80, Al at 1.91, Al at 1.91 Å"}, {"atom": "O83", "spin": 0.36, "from_the_added_atom_angstrom": 6.0, "bonds": "Al at 1.80, Al at 1.85, Hf at 2.16 Å"}], "unpaired_electrons_tried_in_either_method": [1], "starts": {"HSE06": 2, "r²SCAN": 20}, "largest_force_ev_per_angstrom": 0.013, "relaxed_positions_of_atoms_that_moved_over_0.15_angstrom": {"Al18": [1.94, 9.86, 9.49], "Hf37": [10.71, 8.03, 0.66], "O47": [1.32, 11.2, 8.42], "O63": [9.96, 9.97, 0.5], "O67": [0.37, 9.07, 9.83], "O68": [1.37, 6.89, 1.2], "O76": [7.38, 10.13, 0.31], "O83": [5.04, 9.04, 0.16], "O96": [1.07, 9.45, 1.9], "F113": [10.65, 6.26, -0.79]}}, {"charge": "−1", "unpaired_electrons": 0, "lowest_of_the_charges_tried_at_fermi_levels": "above 0.91 eV", "formation_energy_in_hse06_ev": -1.18, "formation_energy_in_r2scan_ev": -2.25, "correction_included_in_hse06_ev": 0.09, "bonds_of_the_added_F": "Hf at 2.12, Hf at 2.37 Å", "unpaired_electrons_tried_in_either_method": [0], "starts": {"HSE06": 1, "r²SCAN": 11}, "largest_force_ev_per_angstrom": 0.007, "relaxed_positions_of_atoms_that_moved_over_0.15_angstrom": {"Hf37": [10.72, 8.05, 0.67], "O67": [0.34, 9.03, 9.82], "O68": [1.28, 6.84, 1.23], "F113": [10.62, 6.23, -0.84]}}]}